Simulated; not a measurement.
{"formula": "Zr4Zn3In", "space_group": "P4/mmm", "property": "relaxed structure and formation energy", "method": {"name": "r²SCAN", "program": "dft", "known_error": "On alloys and other crystals with few anions or none in our tests, it missed measured formation enthalpies by 0.05 eV per atom and volumes by 1.5% on average. Its competing phases and elements may have used any of our builds. Put on one zero, their energies agreed within 0.13 meV per atom in nine of ten, but about one magnetic run in fifty ended in another state."}, "notes": ["A learned potential took the relaxation's first steps, and DFT finished it. No distortion of lower symmetry was looked for, except any that an order of spins or orbitals brings, so the crystal may be unstable against one.", "The hull is built from a list of measured and predicted phases of these elements, in the same method. Most of those were relaxed by a learned potential and then loosely by DFT, which in a few left the potential's cell as it was.", "In our tests the cohesive energies of 22 transition metals missed by 0.4 eV per atom on average, and a compound carries its elements' errors in proportion.", "The states at the Fermi level are averaged over about 0.1 eV.", "A label such as Zr1 counts that element's sites, in the structure's order.", "The formation energy is relative to ω-Zr (lower in r²SCAN than its usual form), hcp Zn and tetragonal In.", "Our list of phases has no other structure of this formula, so none was compared."], "structure": {"cell": {"a": 3.259, "c": 14.515}, "sites": [["Zr", "2g", 0, 0, 0.1176], ["Zr", "2g", 0, 0, 0.357], ["Zn", "1c", 0.5, 0.5, 0], ["Zn", "2h", 0.5, 0.5, 0.2352], ["In", "1d", 0.5, 0.5, 0.5]], "relaxed_in": "r²SCAN", "before_relaxation": {"source": "a calculated one from the Alexandria database", "space_group": "P4/mmm", "cell": {"a": 3.147, "c": 15.775}, "sites": [["Zr", "2g", 0, 0, 0.1193], ["Zr", "2g", 0, 0, 0.3587], ["Zn", "1c", 0.5, 0.5, 0], ["Zn", "2h", 0.5, 0.5, 0.2395], ["In", "1d", 0.5, 0.5, 0.5]]}}, "values": {"formation_energy_eV_per_atom": -0.321, "energy_above_hull_meV_per_atom": 35, "cohesive_energy_eV_per_atom": 4.02, "band_gap_eV": 0.0, "states_at_fermi_level_per_eV_per_atom": 0.47, "unenhanced_sommerfeld_coefficient_mJ_per_K2_per_mol_of_atoms": 1.1, "density_g_per_cm3": 7.28, "volume_Å3_per_atom": 19.28, "magnetic_order": "none", "dimensions_of_bonding": 3, "is_polar": false, "nearest_neighbours_Å": {"Zr–Zn": 2.87, "Zr–In": 3.1}, "neighbours": {"Zr1": "8 Zn at 2.87 Å and 6 Zr (4 at 3.26, 1 at 3.41 and 1 at 3.48 Å)", "Zr2": "4 Zn at 2.90 Å, 4 In at 3.10 Å and 5 Zr (4 at 3.26 and 1 at 3.48 Å)", "Zn1": "8 Zr at 2.87 Å and 4 Zn at 3.26 Å", "Zn2": "8 Zr (4 at 2.87 and 4 at 2.90 Å) and 4 Zn at 3.26 Å", "In": "8 Zr at 3.10 Å and 4 In at 3.26 Å [cuboctahedron]"}, "shortest_distances_of_other_pairs_Å": {"Zn–In": 3.84}, "lowest_mixture_of_other_formulas": [{"formula": "ZrZn", "space_group": "Pm-3m", "share_of_atoms": 0.5, "formation_energy_eV_per_atom": -0.322, "structure_is_from": "the Materials Project"}, {"formula": "Zr5ZnIn3", "space_group": "P6_3/mcm", "share_of_atoms": 0.375, "formation_energy_eV_per_atom": -0.392, "structure_is_by_analogy": true}, {"formula": "ZrZn2", "space_group": "Fd-3m", "share_of_atoms": 0.125, "formation_energy_eV_per_atom": -0.374, "structure_is_from": "the Materials Project"}], "energy_above_that_mixture_meV_per_atom": 35}, "notes_on_the_results": {"notes": ["No lower state came from starting with parallel or opposed spins."]}, "run_times": {"relaxation_and_ground_state": ["The learned potential PET-MAD, first guess at the structure, which DFT may not use (8 atoms): 15 s on 4 vCPUs (AMD EPYC).", "r²SCAN single point, 11 runs: from 7 s (8 atoms, 256 k-points, light settings) to 24 s (8 atoms, 256 k-points, spin-polarised, light settings) on 4 vCPUs (AMD EPYC), summing to 3.0 min.", "r²SCAN relaxation (8 atoms, 256 k-points, 10 steps): 32 s on 4 vCPUs (AMD EPYC).", "r²SCAN single point with band energies (8 atoms, 288 k-points, bands at 162 k-points): 9 s on 16 vCPUs (AMD EPYC).", "Together these used 17 vCPU-minutes."]}}